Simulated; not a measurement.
{"material": "amorphous Sn₇₀Al₃₀ oxide", "family": "amorphous oxide semiconductors", "design": {"base": "Sn", "second": "Al", "second_percent": 30, "third": null, "third_percent": 0, "fourth": null, "fourth_percent": 0}, "nominal_atomic_percent": {"Al": 10.53, "O": 64.91, "Sn": 24.56}, "method": "One cell of this glass, which learned potentials quenched from the melt and DFT then relaxed. One cell's values scatter about the glass's. Springs kept the hot anions from pairing. So fast a quench leaves more disorder than a real glass has, and the composition may really crystallise or unmix. VASP then calculated the cells in r²SCAN+rVV10 at one k-point, without spin. A cell counts as relaxed if no force is over 0.15 eV/Å. A learned potential proposes how the ions follow a strain or a field, and directions in which it slides are pinned. That can leave one cell's modulus a fifth too high. The moduli are Voigt's averages, an upper bound. Neighbours are counted within 1.32 times the cation's usual distance to its three nearest anions, and their means are over the cations. The mean bond length averages each kind of bond's median. The formation energy is from the elements' crystals and molecules, whose runs had their own cutoff and k-meshes, with no correction. The electrons' responses are plain r²SCAN's. ε∞ is from our DFT code, by perturbation theory on a 3×3×3 mesh, with the cells as VASP had relaxed them. The ions' part of κ is VASP's, with Born charges from a finite field at one k-point. The spectrum is VASP's, of independent electrons on a 3×3×3 mesh, with the empty bands raised by HSE06's shift. Tauc's line is fitted where α is 30,000 to 200,000 per cm, and no gap is given where it ends well below the cells' lowest transitions. The index is at 633 nm, from our DFT code's ε∞, with that spectrum's dispersion.", "check_against_measurements": {"summary": "Against measurements on dense films and bulk glasses of oxides and oxynitrides, this method's mean error, and its root-mean-square error in a change, were: density 1% low and 5% (45 cases); Young's modulus 18% low and 21% (29 cases); index 1% high and 3% (34 cases); dielectric constant κ 3% low and 37% (76 cases); Tauc gap 13% low and 23% (31 cases, and 1 with no value). Over amorphous materials of all sorts, they were 1% high and 2% for 50 bond lengths, and 1% high and 13% for 53 coordination numbers. No formation energy or thermal conductivity was compared. Those cases had ε∞ from VASP's finite field at one k-point, so the index and κ with our DFT code's ε∞ haven't been compared with measurements.", "properties": {"density": {"bar": "met", "least_change_taken_as_resolved": "12%"}, "Young's modulus": {"bar": "missed, with an error in a change of 21% (23% among films), against a bar of 11% and 64% for predicting no change", "least_change_taken_as_resolved": "26%"}, "refractive index": {"bar": "missed, with an error in a change of 4.1% among films, against a bar of 3.5% and 19% for predicting no change", "least_change_taken_as_resolved": "7%"}, "dielectric constant κ": {"bar": "missed, with an error in a change of 37% (45% among films), against a bar of 15% and 90% for predicting no change", "least_change_taken_as_resolved": "57%"}, "mean bond length": {"bar": "missed, with an error in a change of 2.7% among films, against a bar of 2% and 22% for predicting no change", "least_change_taken_as_resolved": "4%"}, "mean coordination number": {"bar": "missed, with an error in a change of 13% (15% among films), against a bar of 10% and 69% for predicting no change", "least_change_taken_as_resolved": "17%"}}}, "atoms_in_the_cell": {"Al": 10, "O": 63, "Sn": 24}, "density_g_per_cm3": 5.737, "youngs_modulus_gpa": 126.175, "mean_coordination": 5.471, "mean_bond_length_angstrom": 2.0, "formation_energy_ev_per_atom": -2.096, "static_dielectric_constant": 12.644, "refractive_index": 2.015, "tauc_gap_ev": 2.658, "bulk_modulus_gpa": 111.528, "shear_modulus_gpa": 48.105, "electronic_dielectric_constant": 3.898, "hse06_gap_between_levels_at_gamma_ev": 2.508, "failures": [], "structure_from_the_learned_potential": {"cubic_cell_side_angstrom": 10.627, "positions_angstrom": {"Al": [[1.542, 9.623, 8.261], [0.26, 10.328, 5.833], [0.514, 4.463, 7.03], [7.889, 3.021, 3.132], [6.25, 4.53, 8.575], [0.295, 4.853, 4.281], [9.839, 5.221, 9.305], [3.358, 6.334, 0.786], [0.674, 6.947, 0.917], [4.255, 7.227, 8.336]], "O": [[9.566, 0.835, 6.379], [6.768, 9.41, 5.622], [1.301, 8.975, 5.065], [3.702, 6.096, 9.654], [9.449, 0.437, 10.137], [0.798, 1.619, 1.292], [4.697, 3.707, 8.808], [5.939, 6.251, 8.486], [7.128, 1.506, 6.019], [7.071, 9.106, 0.34], [4.041, 2.989, 5.777], [8.359, 2.265, 1.603], [1.725, 5.4, 0.985], [3.738, 10.549, 5.603], [6.488, 1.328, 9.765], [4.394, 7.858, 1.328], [10.504, 3.565, 5.563], [8.029, 6.693, 6.003], [2.525, 8.216, 7.821], [7.476, 9.433, 8.284], [8.823, 1.699, 4.015], [7.939, 3.876, 4.827], [7.161, 4.101, 10.07], [4.585, 0.208, 0.547], [10.269, 8.44, 0.266], [0.03, 3.627, 2.818], [9.416, 9.467, 4.904], [1.771, 10.192, 9.901], [4.326, 5.194, 1.683], [4.428, 9.446, 3.366], [10.025, 10.271, 2.5], [6.888, 3.812, 7.15], [1.062, 0.831, 4.534], [9.552, 6.1, 3.927], [5.337, 2.714, 1.103], [10.059, 3.569, 10.22], [6.742, 10.36, 2.82], [3.345, 5.785, 7.073], [1.523, 0.347, 7.111], [4.499, 8.783, 9.409], [0.928, 5.349, 8.641], [9.487, 4.394, 7.735], [2.155, 7.622, 0.247], [6.708, 6.618, 0.79], [7.412, 4.672, 2.585], [8.301, 7.926, 2.317], [8.609, 6.799, 8.928], [1.95, 3.279, 7.386], [8.591, 1.96, 8.351], [2.591, 3.124, 10.271], [2.078, 4.714, 4.056], [3.5, 7.214, 4.897], [0.705, 5.906, 5.933], [10.503, 9.297, 7.645], [5.229, 8.004, 7.005], [6.14, 7.353, 3.844], [9.868, 5.997, 0.336], [6.266, 2.338, 3.587], [5.557, 4.955, 4.836], [2.015, 9.9, 1.918], [4.063, 0.946, 8.457], [0.812, 7.389, 2.613], [3.464, 1.436, 3.086]], "Sn": [[0.287, 10.283, 0.709], [5.002, 8.686, 5.141], [7.224, 7.488, 7.526], [6.217, 8.318, 2.086], [2.797, 4.563, 8.758], [7.788, 0.097, 4.648], [2.667, 10.38, 3.812], [3.242, 9.249, 0.446], [8.46, 7.481, 0.236], [3.074, 1.532, 6.8], [6.094, 4.728, 1.12], [10.537, 1.579, 3.089], [8.765, 2.9, 6.53], [0.965, 3.598, 0.91], [1.935, 7.389, 6.132], [3.622, 5.102, 5.103], [9.929, 8.191, 3.457], [9.113, 0.02, 8.183], [6.007, 3.077, 5.477], [5.999, 10.058, 9.578], [8.369, 2.343, 10.298], [4.445, 2.116, 10.036], [5.244, 1.091, 2.411], [7.525, 5.872, 4.294]]}}, "structure_relaxed_by_dft": {"cubic_cell_side_angstrom": 10.61, "positions_angstrom": {"Al": [[1.532, 9.593, 8.259], [0.26, 10.3, 5.831], [0.514, 4.442, 7.022], [7.871, 3.015, 3.126], [6.24, 4.524, 8.562], [0.292, 4.841, 4.28], [9.813, 5.227, 9.283], [3.355, 6.323, 0.793], [0.671, 6.937, 0.902], [4.249, 7.207, 8.324]], "O": [[9.544, 0.82, 6.362], [6.768, 9.379, 5.614], [1.299, 8.954, 5.058], [3.71, 6.076, 9.65], [9.438, 0.44, 10.124], [0.801, 1.62, 1.295], [4.691, 3.699, 8.798], [5.931, 6.241, 8.475], [7.107, 1.498, 6.003], [7.046, 9.108, 0.329], [4.025, 2.983, 5.765], [8.336, 2.249, 1.602], [1.722, 5.392, 0.974], [3.735, 10.526, 5.598], [6.48, 1.334, 9.743], [4.379, 7.845, 1.335], [10.493, 3.543, 5.554], [8.026, 6.669, 5.997], [2.522, 8.194, 7.817], [7.467, 9.42, 8.267], [8.81, 1.704, 4.01], [7.93, 3.875, 4.817], [7.153, 4.102, 10.051], [4.571, 0.214, 0.545], [10.251, 8.434, 0.26], [0.023, 3.626, 2.818], [9.409, 9.444, 4.904], [1.769, 10.18, 9.888], [4.319, 5.191, 1.717], [4.436, 9.444, 3.353], [10.016, 10.26, 2.511], [6.871, 3.798, 7.142], [1.068, 0.827, 4.542], [9.547, 6.091, 3.928], [5.331, 2.717, 1.1], [10.037, 3.569, 10.202], [6.738, 10.357, 2.823], [3.35, 5.769, 7.06], [1.517, 0.336, 7.112], [4.487, 8.765, 9.387], [0.927, 5.346, 8.624], [9.468, 4.39, 7.719], [2.15, 7.608, 0.224], [6.693, 6.617, 0.784], [7.408, 4.666, 2.571], [8.29, 7.919, 2.315], [8.601, 6.796, 8.91], [1.942, 3.26, 7.385], [8.58, 1.961, 8.332], [2.586, 3.111, 10.263], [2.076, 4.687, 4.027], [3.49, 7.21, 4.88], [0.709, 5.879, 5.917], [10.483, 9.269, 7.635], [5.218, 7.983, 6.99], [6.129, 7.339, 3.835], [9.845, 5.988, 0.341], [6.24, 2.353, 3.582], [5.553, 4.957, 4.837], [2.015, 9.879, 1.918], [4.068, 0.946, 8.433], [0.821, 7.381, 2.599], [3.449, 1.44, 3.079]], "Sn": [[0.286, 10.275, 0.717], [5.0, 8.669, 5.13], [7.211, 7.478, 7.508], [6.207, 8.315, 2.081], [2.792, 4.553, 8.75], [7.787, 0.093, 4.649], [2.664, 10.355, 3.803], [3.235, 9.233, 0.443], [8.442, 7.483, 0.234], [3.059, 1.526, 6.786], [6.08, 4.727, 1.116], [10.531, 1.583, 3.1], [8.748, 2.897, 6.512], [0.953, 3.595, 0.911], [1.929, 7.369, 6.127], [3.618, 5.098, 5.071], [9.923, 8.174, 3.456], [9.1, 0.024, 8.172], [5.991, 3.075, 5.473], [5.974, 10.053, 9.54], [8.351, 2.342, 10.281], [4.432, 2.111, 10.022], [5.235, 1.096, 2.41], [7.52, 5.867, 4.278]]}}, "run_times": ["r²SCAN response to a field in our DFT code, 4 runs (97 atoms): 23 to 29 s each on one H100."]}